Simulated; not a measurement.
{"formula": "HgCd2S3", "space_group": "Cmc2_1", "property": "point defect", "of": {"defect": "La on Hg's site"}, "method": {"name": "r²SCAN+rVV10 supercell at one k-point, searched from several starting structures in PBEsol, corrected for its size, and set against HSE06's band edges", "program": "VASP 6.6.1, with our DFT code for the band edges and the permittivity, and pydefect 0.10.1 for the correction"}, "notes": ["Charges from +1 to −1 were calculated, in a supercell of 48 atoms whose images lie 9.9 Å apart. There, at one mean-value k-point, away from Γ, VASP relaxed eleven defect structures with PBEsol, and then, with r²SCAN+rVV10, the best at each charge that the defect held. A relaxation stops, often at its first step in the second functional, once it is predicted to gain under 4 meV more in the first or 8 meV in the second, and that gain is counted. One that runs out of steps may have up to 50 meV left. The size correction (after Kumagai and Oba) uses a static permittivity of 11.0 to 12.2 by axis.", "Only the nearest neighbours are listed, so longer bonds may be left out.", "The remaining notes are on the crystal's structure and ground state.", "Without spin–orbit coupling, a narrow gap in r²SCAN+rVV10 of a compound of Sb, Te, Hg or Tl can be too wide as well as too narrow."], "structure": {"cell": {"a": 12.447, "b": 7.189, "c": 6.767}, "sites": [["Hg", "4a", 0, 0.1678, 0], ["Cd", "8b", 0.1669, 0.3331, 0.4997], ["S", "4a", 0, 0.1683, 0.6216], ["S", "8b", 0.1679, 0.3351, 0.125]], "relaxed_in": "r²SCAN+rVV10", "starting_structure": "a calculated one from the Alexandria database"}, "values": {"host_band_gap_eV": 1.61, "stable_charges": [1, 0], "transition_levels": [{"charges": "+1/0", "above_valence_band_eV": 1.6, "below_conduction_band_eV": 0.01, "kind": "shallow donor"}], "formation_energy_with_fermi_level_at_valence_band_top_eV": {"+1": 0.03, "0": 1.63, "-1": 4.03}, "formation_energy_with_fermi_level_in_mid_gap_eV": 0.83, "growth_for_these_energies": {"favours_the_defect": "most", "chemical_potentials_from_elements_at_0_K_eV": {"La": -5.62, "Hg": 0.0}, "in_equilibrium_with": ["the phases into which the crystal would decompose, in its place", "elemental Hg", "solid HgS from the Materials Project", "solid La₂S₃ from the Materials Project"]}}, "ground_state": {"method": "r²SCAN+rVV10", "program": "our DFT code", "energy_above_hull_meV_per_atom": 17, "magnetic_order": "none"}, "notes_on_the_results": {"notes": ["Aligned by the mean electrostatic potential, HSE06's valence-band top lies 0.36 eV below r²SCAN+rVV10's, and its conduction-band bottom 0.28 eV above r²SCAN+rVV10's, whose gap is 0.98 eV with the supercell's settings. These values leave out spin–orbit coupling, which narrows the ground state's gap by 0.02 eV. Unless it is said below, a deep level stays put while those edges move, so its depth changes by that edge's shift.", "The level (+1/0) is shallow: no deeper state of its electron was found by a search that began in PBEsol, and a hydrogen-like model with a calculated band mass of 0.13 free-electron masses binds it by roughly 0.014 eV. No negative state was found to be stable in the gap (though the crossing (+1/−1) lies only 0.39 eV inside the conduction band).", "At a charge of +1, it has 4 S at 2.75 to 2.78 Å, where Hg had 4 S at 2.56 Å.", "At a charge of −1 it or the atoms near it can rearrange, but the best such structure that was found misses being stable by 0.79 eV where it comes nearest: it has 5 S at 2.77 to 2.83 Å, where Hg had 4 S at 2.56 Å, and lies 0.4 Å off the site, and one S atom has moved 1.2 Å towards the defect's site.", "These energies put the crystal 17 meV per atom above its competing phases of other formulas, which is within the functional's error, so it is taken as level with them, which narrows the chemical potentials' range or fixes them.", "Where La has a partly filled d or f shell, its levels are less sure, since r²SCAN misplaces such a shell. At a charge of −1 the extra electrons spread widely from each of the search's usual starting structures that settled in PBEsol, whose conduction band lies too low. So four distorted starting structures were relaxed again at a k-point where that band lies 0.90 eV higher. The lowest structure that kept those electrons localised was relaxed in r²SCAN+rVV10 at the usual k-point, and kept them there too."], "on_the_method": {"known_error": "Twenty donors' levels were 0.15 eV from measured ones on average, but the seven deeper than 0.1 eV were 0.4 off and the worst 1.4; formation energies were 0.5 eV off for Schottky and Frenkel pairs, nearly all in halides, and a like calculation of neutral oxygen vacancies was 0.8 eV off."}}, "run_times": {"this_property": ["Our DFT code, r²SCAN single point, 2 runs (12 atoms): 9 s (36 k-points) and 24 s (128 k-points) on 4 vCPUs (AMD EPYC).", "Our DFT code, r²SCAN single point with band energies, 2 runs (12 atoms, 36 k-points): 11 s (bands at 4 k-points) and 29 s (bands at 55 k-points) on 4 vCPUs (AMD EPYC).", "Our DFT code, HSE06 single point (12 atoms, 64 k-points): 2.5 min on 16 vCPUs (Intel Xeon).", "Our DFT code, r²SCAN single point with band energies (12 atoms, 64 k-points, bands at 4 k-points): 25 s on 4 vCPUs (Intel Xeon).", "Our DFT code, r²SCAN DFPT Γ-point phonons, permittivity and Born charges with their ground state (12 atoms, 96 k-points, 336-point k-mesh for the density and further k-points of its own for the field's response): 4.8 min on 16 vCPUs (Intel Xeon).", "pydefect, finite-size charge corrections, 11 runs: 2 to 3 s each on 4 vCPUs, summing to 24 s.", "Its runs, timed or not, include those on the perfect crystal, and any on an element, but not those behind its hull of competing phases."]}}